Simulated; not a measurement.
{"formula": "HgIn4SnS8", "space_group": "R3m", "property": "electric field gradients and quadrupole couplings", "method": {"name": "r²SCAN", "program": "dft", "known_error": "These runs use's own PAW data, which differ from the ground state's."}, "notes": ["The gradients are for atoms at rest. Vzz is the tensor's principal value of largest size. A coupling is the size of eQVzz/h, for the isotope's tabulated quadrupole moment Q (Stone, IAEA, INDC(NDS)-0833, 2021). A site's number counts its element's sites in the structure's order.", "Spin–orbit coupling is left out, which can move the gradients at and beside Hg, In and Sn. In our tests it moved some heavy elements' by next to nothing, and Bi's in Bi₂Se₃ by over half.", "We haven't compared a gradient at Hg with measurement, so the known error doesn't cover it."], "caution": "Some of these results are doubtful; see the notes after them.", "structure": {"cell": {"a": 7.857, "c": 19.027}, "sites": [["Hg", "3a", 0, 0, 0], ["In", "3a", 0, 0, 0.239], ["In", "9b", 0.1696, 0.8304, 0.4527], ["Sn", "3a", 0, 0, 0.6213], ["S", "3a", 0, 0, 0.3762], ["S", "3a", 0, 0, 0.8619], ["S", "9b", 0.1567, 0.8433, 0.7109], ["S", "9b", 0.1728, 0.8272, 0.194]], "relaxed_in": "r²SCAN", "starting_structure": "a calculated one from the Alexandria database"}, "values": {"sites": {"Hg": {"Vzz_1e21_V_per_m2": 2.66, "asymmetry": 0.0, "Vzz_axis": "along c (towards a neighbouring S)", "isotope": "201Hg", "quadrupole_coupling_size_MHz": 24.9, "highest_NQR_line_MHz": 12.5}, "In1": {"Vzz_1e21_V_per_m2": 1.13, "asymmetry": 0.0, "isotope": "115In", "quadrupole_coupling_size_MHz": 21.2, "highest_NQR_line_MHz": 3.53}, "In2": {"Vzz_1e21_V_per_m2": 3.26, "asymmetry": 0.27, "isotope": "115In", "quadrupole_coupling_size_MHz": 60.9, "highest_NQR_line_MHz": 10.1}, "Sn": {"Vzz_1e21_V_per_m2": -3.38, "asymmetry": 0.0}, "S1": {"Vzz_1e21_V_per_m2": 7.46, "asymmetry": 0.0, "isotope": "33S", "quadrupole_coupling_size_MHz": 12.5, "highest_NQR_line_MHz": 6.26}, "S2": {"Vzz_1e21_V_per_m2": 4.16, "asymmetry": 0.0, "isotope": "33S", "quadrupole_coupling_size_MHz": 6.98, "highest_NQR_line_MHz": 3.49}, "S3": {"Vzz_1e21_V_per_m2": 5.95, "asymmetry": 0.91, "isotope": "33S", "quadrupole_coupling_size_MHz": 9.99, "highest_NQR_line_MHz": 5.64}, "S4": {"Vzz_1e21_V_per_m2": 8.7, "asymmetry": 0.83, "isotope": "33S", "quadrupole_coupling_size_MHz": 14.6, "highest_NQR_line_MHz": 8.1}}}, "ground_state": {"method": "r²SCAN", "program": "dft", "energy_above_hull_meV_per_atom": 73, "magnetic_order": "none"}, "notes_on_the_results": {"notes": ["At In1, In2, Sn, S1, S2, S3 and S4, a coarser mesh of k-points may change the gradient by up to a quarter, or by 0.04 × 10²¹ V/m² where it is small.", "Where the asymmetry is near 1, Vzz's sign and axis say little."]}, "run_times": {"this_property": ["r²SCAN single point with electric field gradients (14 atoms, 8×8×8 k-mesh): 33 s on 4 vCPUs (Intel Xeon).", "r²SCAN single point with electric field gradients on a coarser k-mesh as a check (14 atoms, 7×7×7 k-mesh): 81 s on 4 vCPUs (Intel Xeon).", "Together these used 7.6 vCPU-minutes."]}}